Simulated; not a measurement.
{"formula": "Fe2Ni3", "space_group": "C2/m", "property": "plasma frequency and Fermi velocity", "method": {"name": "r²SCAN", "program": "The DFT code and BoltzTraP2 26.3.1", "known_error": "In our tests on 28 metals, its plasma frequencies missed the measured ones by 13% in the median and were mostly too high, most of all in the magnets Fe and FeSn, at 1.7 and 2.6 times the measured."}, "notes": ["BoltzTraP2 interpolated the bands from 2684 irreducible k-points. The sums over the Fermi surface are at 300 K, without spin–orbit coupling. The plasma frequency is Drude's, unscreened. All electrons are taken to have one mean free path λ, which isn't calculated. Correlations that make electrons heavier are left out.", "These are the figures of the magnetic order that is given, and can change much with that order.", "The remaining notes are on the crystal's structure and ground state.", "r²SCAN puts the magnetic metals Cr, Fe and Co too low in energy beside many of their compounds, so one that has been made can seem unstable, most of all where that element is among its competing phases.", "r²SCAN can give a metal moments that are too large, or that the real one lacks, and can choose the wrong order."], "values": {"plasma_frequency_eV": 6.16, "rms_fermi_velocity_1e5_m_per_s": 4.94, "resistivity_times_mean_free_path_1e-16_ohm_m2": 9.22, "lowest_plasma_frequency_eV": 6.01, "highest_plasma_frequency_eV": 6.26, "resistivity_times_mean_free_path_along_best_axis_1e-16_ohm_m2": 8.38, "resistivity_times_mean_free_path_along_worst_axis_1e-16_ohm_m2": 11.1, "spin_polarisation_of_current_percent": 77}, "structure": {"cell": {"a": 7.859, "b": 3.513, "c": 5.565, "beta": 133.83}, "sites": [["Fe", "4i", 0.4081, 0, 0.2034], ["Ni", "2a", 0, 0, 0], ["Ni", "4i", 0.1996, 0, 0.6023]], "relaxed_in": "r²SCAN", "starting_structure": "a calculated one from the Alexandria database"}, "ground_state": {"method": "r²SCAN", "program": "dft", "energy_above_hull_meV_per_atom": 41, "magnetic_order": "ferromagnetic"}, "notes_on_the_results": {"notes": ["The plasma frequency is 6.26 eV at 13° from the normal to the ab plane, 6.21 along b and 6.01 at 13° from a, with a root mean square of 6.16.", "The resistivity times λ is 8.38 × 10⁻¹⁶ Ω m² along b, 8.63 at 15° from the normal to the ab plane and 11.1 at 15° from a, with a harmonic mean of 9.22.", "The mean plasma frequency is 5.80 eV for the majority spin and 2.09 eV for the minority spin, which add in squares. In these sums the two spins have 0.14 and 0.52 states per eV and atom, with root-mean-square velocities of 10.2 and 1.88 × 10⁵ m/s. With one relaxation time, the current's spin polarisation is 77%, in favour of the majority spin."]}, "run_times": {"this_property": ["r²SCAN single point with band energies, 9 runs (5 atoms, 1,620 k-points, spin-polarised): from 18 s (bands at 352 k-points) to 47 s (bands at 531 k-points) on 16 vCPUs, summing to 3.4 min.", "BoltzTraP2, band interpolation and Boltzmann transport, 3 runs (5 atoms, 10 bands): from 21 s (352 irreducible k-points) to 45 s (2,684 irreducible k-points) on 4 vCPUs (Intel Xeon), summing to 90 s.", "Together these used 61 vCPU-minutes."]}}